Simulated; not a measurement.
{"formula": "Li13P4N10Br3", "space_group": "Fm-3m", "property": "Bader charges", "method": {"name": "r²SCAN, with Bader's analysis of the density", "program": "our DFT code", "known_error": "In our tests on over 100 crystals, our DFT code's and VASP's mean charges of an element differed by 0.01 e in the median, and by about 0.3 e at most, in perchlorates, where our DFT code's match a calculation with all the electrons."}, "notes": ["A Bader charge is not an oxidation state: in a salt it's usually smaller, and in an alloy it also counts how the atoms share the space.", "Our own script averages the atoms' charges, and gives any maximum of the density on a bond between two like atoms of a non-metal or metalloid to those atoms.", "The remaining notes are on the crystal's structure and ground state.", "The gap in r²SCAN is typically 20 to 30% too narrow, by our tests."], "values": {"mean_charges_e": {"Li": 0.89, "P": 3.51, "N": -2.29, "Br": -0.92}, "mean_basin_volumes_Å3": {"Li": 3.3, "P": 3.6, "N": 17.7, "Br": 35.8}}, "structure": {"cell": {"a": 13.992}, "sites": [["Li", "24e", 0.1417, 0, 0], ["Li", "32f", 0.3666, 0.3666, 0.3666], ["Li", "48h", 0, 0.1821, 0.1821], ["P", "32f", 0.1779, 0.1779, 0.1779], ["N", "32f", 0.1131, 0.1131, 0.1131], ["N", "48g", 0.1144, 0.25, 0.25], ["Br", "24e", 0.3154, 0, 0]], "relaxed_in": "r²SCAN", "starting_structure": "a measured one from the Crystallography Open Database"}, "ground_state": {"method": "r²SCAN", "program": "our DFT code", "energy_above_hull_meV_per_atom": 0, "magnetic_order": "none"}, "run_times": {"this_property": ["Our DFT code, r²SCAN single point with Bader charges (60 atoms, 4×4×4 k-mesh): 28 s on 16 vCPUs (AMD EPYC)."]}}